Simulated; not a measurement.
{"formula": "TlBr", "space_group": "Pm-3m", "property": "the gap in a hybrid made for molecules, with unscreened exchange at long range", "method": {"name": "a long-range corrected hybrid, starting from the crystal as relaxed in r²SCAN+rVV10", "program": "dft", "settings": {"hybrid": "CAM-B3LYP"}, "run_in": "CAM-B3LYP", "as_run": ["The DFT code calculated the crystal as relaxed in r²SCAN+rVV10, with no atom moved, in CAM-B3LYP, which has 19% exact exchange at short range and 65% at long range, with parameters fitted to molecules."], "in_general": "CAM-B3LYP (Yanai et al., 2004) and LC-ωPBE (Vydrov and Scuseria, 2006) lack a crystal's screening. Spin–orbit coupling and zero-point motion are left out. Allowing for those, in our tests CAM-B3LYP's gaps were 1 to 3 eV too wide in semiconductors and main-group oxides, and LC-ωPBE's 4 to 5, reaching 5 and 7 with partly filled d shells. CAM-B3LYP was within about 1 eV in alkali halides and alkaline-earth fluorides. The DFT code gives the levels and the moments. Our own scripts find the band edges, taking levels between the k-mesh's points from a like hybrid of shorter range.", "caveats": ["Spin–orbit coupling, which is left out, may narrow this gap. In our tests on 202 insulators with thallium, pooled over methods from PBE and r²SCAN to hybrids and G₀W₀, it took 0.15 eV off the gap in the median, and up to 1.0."]}, "notes": ["The DFT code calculated the crystal as relaxed in r²SCAN+rVV10, with no atom moved, in CAM-B3LYP, which has 19% exact exchange at short range and 65% at long range, with parameters fitted to molecules."], "structure": {"cell": {"a": 3.946}, "sites": [["Tl", "1a", 0, 0, 0], ["Br", "1b", 0.5, 0.5, 0.5]], "relaxed_in": "r²SCAN+rVV10", "starting_structure": "a measured one from the Crystallography Open Database"}, "values": {"band_gap_by_CAM-B3LYP_in_eV": 5.01}, "notes_on_the_results": {"notes": ["Band gap (CAM-B3LYP): 5.01 eV, direct, at X. Spin–orbit coupling, which is left out, may narrow this gap. In our tests on 202 insulators with thallium, pooled over methods from PBE and r²SCAN to hybrids and G₀W₀, it took 0.15 eV off the gap in the median, and up to 1.0. r²SCAN+rVV10's own gap is 2.18 eV, and direct."]}, "run_times": {"this_calculation": ["CAM-B3LYP single point (2 atoms, 128 k-points): 6 s on 16 vCPUs (Intel Xeon).", "The DFT code, double-range-separated hybrid single point with band energies (2 atoms, 128 k-points, bands at 1 k-point): 8 s on 16 vCPUs (Intel Xeon).", "Together these used 3.7 vCPU-minutes."]}}